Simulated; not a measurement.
{"formula": "SbTe2", "space_group": "P-3m1", "property": "Bader charges", "method": {"name": "r²SCAN+rVV10, with Bader's analysis of the density", "program": "our DFT code", "known_error": "In our tests on over 100 crystals, our DFT code's and VASP's mean charges of an element differed by 0.01 e in the median, and by about 0.3 e at most, in perchlorates, where our DFT code's match a calculation with all the electrons."}, "notes": ["A Bader charge is not an oxidation state: in a salt it's usually smaller, and in an alloy it also counts how the atoms share the space.", "Our own script averages the atoms' charges, and gives any maximum of the density on a bond between two like atoms of a non-metal or metalloid to those atoms.", "Electrons between the atoms, as in an electride, count as an atom's unless the density has a maximum there.", "The values leave out spin–orbit coupling."], "structure": {"cell": {"a": 4.123, "c": 6.481}, "sites": [["Sb", "1a", 0, 0, 0], ["Te", "2d", "1/3", "2/3", 0.2857]], "relaxed_in": "r²SCAN+rVV10", "starting_structure": "a calculated one from the Materials Project"}, "values": {"mean_charges_e": {"Sb": 0.58, "Te": -0.29}, "mean_basin_volumes_Å3": {"Sb": 24.2, "Te": 35.6}}, "ground_state": {"method": "r²SCAN+rVV10", "program": "our DFT code", "energy_above_hull_meV_per_atom": 64, "magnetic_order": "none"}, "run_times": {"this_property": ["Our DFT code, r²SCAN+rVV10 single point with Bader charges (3 atoms, 2,250 k-points): 12 s on 4 vCPUs (AMD EPYC)."]}}